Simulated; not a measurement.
{"series": "the step X–Y + H₂ → X–H + H–Y (X and Y are the bond's own atoms), at the bonds of one interface in a stack of SiO₂ on strained Si₀.₅Ge₀.₅(001), at interface 1, strained Si₀.₅Ge₀.₅(001) under SiO₂", "what_changes": "the bond", "about": "These values are gathered from the members' own records, and the series may have further members that aren't given here. A pair of members is compared in the methods that have both. The methods disagree on it if two put it in opposite orders, each by more than any stated margin, and it's otherwise too close to tell if one is within that margin. Signs are counted likewise. A percentage is null where the mean size is within the margin. Agreement between methods doesn't show that they're right.", "quantities": [{"quantity": "the barrier from the start, in eV", "methods_and_checks": ["Plane-wave PAW DFT, with waves that fade out about a cutoff of 510 eV and end at 561, the one k-point (¼, ¼, ¼) and 0.01 eV of Gaussian smearing. A learned potential proposed each route, and r²SCAN and HSE06 each relaxed its ends and its elastic band, unless a member's note says otherwise. The other hybrids are single points on HSE06's path, and the other functionals on r²SCAN's. Each member has its own lowest route, so the partner atoms can differ, as well as what the series changes. A route has a start and an end. Each is this route's own local minimum, with the reactants or the products side by side, and their lowest form can lie well under it. Against 10 measured activation energies of H₂'s reaction with dangling bonds and of the H's loss, with zero-point terms, HSE06 was 0.35 eV off on average (16% of their size). That missed our marks, but beat predicting no change between like cases. The others' mean misses were: HISS 0.36 eV (17%), r²SCAN 0.39 eV (18%). At the Si and Ge of a channel, its barriers counted from H₂ in the gas were on average 0.33 eV too low (21%), and its energies to free an H atom 0.48 eV too high (18%). Some of the measured barriers count from H₂ dissolved in the oxide, which could move that first error by 0.1 eV (6%) either way. Those are all in Si, SiGe, SiC or SiO₂, and no other material's, passivant's or step's energy was checked. On SiO₂ on strained Si₀.₅Ge₀.₅(001): The disorder of so small a cell leaves a built-in field of about 0.5 V/nm in the film, in HSE06, which shifts its levels with depth."], "members": [{"member": "one of the stack's own Si–O bonds, at Si104–O144, 0.6 Å into the Si₀.₅Ge₀.₅ from interface 1, strained Si₀.₅Ge₀.₅(001) under SiO₂", "note": "In r²SCAN another route's start, with the reactants placed otherwise, lies 0.16 eV under this one's, so the barrier from there is that much higher.", "HSE06": 2.24, "HISS": 2.42, "r²SCAN": 2.33, "r²SCAN+rVV10": 2.33, "RPBE": 2.2}, {"member": "one of the stack's own Si–O bonds, at Si131–O190, 0.8 Å into the amorphous SiO₂ from interface 1, strained Si₀.₅Ge₀.₅(001) under SiO₂", "HSE06": 3.0, "HISS": 3.15, "r²SCAN": 3.06, "r²SCAN+rVV10": 3.06, "RPBE": 3.03}], "agreement": {"margin": 0.05, "all methods": {"on_each_member's_sign": {"agree": 2, "disagree": 0}, "on_each_pair's_order": {"agree": 1, "disagree": 0}}, "HISS against HSE06": {"on_each_member's_sign": {"agree": 2, "disagree": 0}, "on_each_pair's_order": {"agree": 1, "disagree": 0}, "mean_difference": 0.165, "mean_absolute_difference_as_percent_of_the_mean_size": 6.3, "mean_absolute_difference_in_changes_between_members_as_percent_of_their_mean_size": 3.9}, "r²SCAN against HSE06": {"on_each_member's_sign": {"agree": 2, "disagree": 0}, "on_each_pair's_order": {"agree": 1, "disagree": 0}, "mean_difference": 0.075, "mean_absolute_difference_as_percent_of_the_mean_size": 2.9, "mean_absolute_difference_in_changes_between_members_as_percent_of_their_mean_size": 3.9}, "r²SCAN+rVV10 against HSE06": {"on_each_member's_sign": {"agree": 2, "disagree": 0}, "on_each_pair's_order": {"agree": 1, "disagree": 0}, "mean_difference": 0.075, "mean_absolute_difference_as_percent_of_the_mean_size": 2.9, "mean_absolute_difference_in_changes_between_members_as_percent_of_their_mean_size": 3.9}, "RPBE against HSE06": {"on_each_member's_sign": {"agree": 2, "disagree": 0}, "on_each_pair's_order": {"agree": 1, "disagree": 0}, "mean_difference": -0.005, "mean_absolute_difference_as_percent_of_the_mean_size": 1.3, "mean_absolute_difference_in_changes_between_members_as_percent_of_their_mean_size": 9.2}}}, {"quantity": "the reverse barrier, in eV", "methods_and_checks": ["Plane-wave PAW DFT, with waves that fade out about a cutoff of 510 eV and end at 561, the one k-point (¼, ¼, ¼) and 0.01 eV of Gaussian smearing. A learned potential proposed each route, and r²SCAN and HSE06 each relaxed its ends and its elastic band, unless a member's note says otherwise. The other hybrids are single points on HSE06's path, and the other functionals on r²SCAN's. Each member has its own lowest route, so the partner atoms can differ, as well as what the series changes. A route has a start and an end. Each is this route's own local minimum, with the reactants or the products side by side, and their lowest form can lie well under it. Against 10 measured activation energies of H₂'s reaction with dangling bonds and of the H's loss, with zero-point terms, HSE06 was 0.35 eV off on average (16% of their size). That missed our marks, but beat predicting no change between like cases. The others' mean misses were: HISS 0.36 eV (17%), r²SCAN 0.39 eV (18%). At the Si and Ge of a channel, its barriers counted from H₂ in the gas were on average 0.33 eV too low (21%), and its energies to free an H atom 0.48 eV too high (18%). Some of the measured barriers count from H₂ dissolved in the oxide, which could move that first error by 0.1 eV (6%) either way. Those are all in Si, SiGe, SiC or SiO₂, and no other material's, passivant's or step's energy was checked. On SiO₂ on strained Si₀.₅Ge₀.₅(001): The disorder of so small a cell leaves a built-in field of about 0.5 V/nm in the film, in HSE06, which shifts its levels with depth."], "members": [{"member": "one of the stack's own Si–O bonds, at Si104–O144, 0.6 Å into the Si₀.₅Ge₀.₅ from interface 1, strained Si₀.₅Ge₀.₅(001) under SiO₂", "note": "In r²SCAN another route's start, with the reactants placed otherwise, lies 0.16 eV under this one's, so the barrier from there is that much higher.", "HSE06": 0.75, "HISS": 0.86, "r²SCAN": 0.67, "r²SCAN+rVV10": 0.67, "RPBE": 0.62}, {"member": "one of the stack's own Si–O bonds, at Si131–O190, 0.8 Å into the amorphous SiO₂ from interface 1, strained Si₀.₅Ge₀.₅(001) under SiO₂", "HSE06": 0.72, "HISS": 0.8, "r²SCAN": 0.69, "r²SCAN+rVV10": 0.7, "RPBE": 0.64}], "agreement": {"margin": 0.05, "all methods": {"on_each_member's_sign": {"agree": 2, "disagree": 0}, "on_each_pair's_order": {"agree": 0, "disagree": 0, "too_close_to_tell": 1}}, "HISS against HSE06": {"on_each_member's_sign": {"agree": 2, "disagree": 0}, "on_each_pair's_order": {"agree": 0, "disagree": 0, "too_close_to_tell": 1}, "mean_difference": 0.095, "mean_absolute_difference_as_percent_of_the_mean_size": 12.9, "mean_absolute_difference_in_changes_between_members_as_percent_of_their_mean_size": null}, "r²SCAN against HSE06": {"on_each_member's_sign": {"agree": 2, "disagree": 0}, "on_each_pair's_order": {"agree": 0, "disagree": 0, "too_close_to_tell": 1}, "mean_difference": -0.055, "mean_absolute_difference_as_percent_of_the_mean_size": 7.5, "mean_absolute_difference_in_changes_between_members_as_percent_of_their_mean_size": null}, "r²SCAN+rVV10 against HSE06": {"on_each_member's_sign": {"agree": 2, "disagree": 0}, "on_each_pair's_order": {"agree": 0, "disagree": 0, "too_close_to_tell": 1}, "mean_difference": -0.05, "mean_absolute_difference_as_percent_of_the_mean_size": 6.8, "mean_absolute_difference_in_changes_between_members_as_percent_of_their_mean_size": null}, "RPBE against HSE06": {"on_each_member's_sign": {"agree": 2, "disagree": 0}, "on_each_pair's_order": {"agree": 0, "disagree": 0, "too_close_to_tell": 1}, "mean_difference": -0.105, "mean_absolute_difference_as_percent_of_the_mean_size": 14.3, "mean_absolute_difference_in_changes_between_members_as_percent_of_their_mean_size": null}}}, {"quantity": "the reaction energy, in eV", "methods_and_checks": ["Plane-wave PAW DFT, with waves that fade out about a cutoff of 510 eV and end at 561, the one k-point (¼, ¼, ¼) and 0.01 eV of Gaussian smearing. A learned potential proposed each route, and r²SCAN and HSE06 each relaxed its ends and its elastic band, unless a member's note says otherwise. The other hybrids are single points on HSE06's path, and the other functionals on r²SCAN's. Each member has its own lowest route, so the partner atoms can differ, as well as what the series changes. A route has a start and an end. Each is this route's own local minimum, with the reactants or the products side by side, and their lowest form can lie well under it. Against 10 measured activation energies of H₂'s reaction with dangling bonds and of the H's loss, with zero-point terms, HSE06 was 0.35 eV off on average (16% of their size). That missed our marks, but beat predicting no change between like cases. The others' mean misses were: HISS 0.36 eV (17%), r²SCAN 0.39 eV (18%). At the Si and Ge of a channel, its barriers counted from H₂ in the gas were on average 0.33 eV too low (21%), and its energies to free an H atom 0.48 eV too high (18%). Some of the measured barriers count from H₂ dissolved in the oxide, which could move that first error by 0.1 eV (6%) either way. Those are all in Si, SiGe, SiC or SiO₂, and no other material's, passivant's or step's energy was checked. On SiO₂ on strained Si₀.₅Ge₀.₅(001): The disorder of so small a cell leaves a built-in field of about 0.5 V/nm in the film, in HSE06, which shifts its levels with depth."], "members": [{"member": "one of the stack's own Si–O bonds, at Si104–O144, 0.6 Å into the Si₀.₅Ge₀.₅ from interface 1, strained Si₀.₅Ge₀.₅(001) under SiO₂", "note": "In r²SCAN another route's start, with the reactants placed otherwise, lies 0.16 eV under this one's, so the barrier from there is that much higher.", "HSE06": 1.49, "HISS": 1.56, "r²SCAN": 1.66, "r²SCAN+rVV10": 1.66, "RPBE": 1.58}, {"member": "one of the stack's own Si–O bonds, at Si131–O190, 0.8 Å into the amorphous SiO₂ from interface 1, strained Si₀.₅Ge₀.₅(001) under SiO₂", "HSE06": 2.27, "HISS": 2.35, "r²SCAN": 2.37, "r²SCAN+rVV10": 2.36, "RPBE": 2.39}], "agreement": {"margin": 0.05, "all methods": {"on_each_member's_sign": {"agree": 2, "disagree": 0}, "on_each_pair's_order": {"agree": 1, "disagree": 0}}, "HISS against HSE06": {"on_each_member's_sign": {"agree": 2, "disagree": 0}, "on_each_pair's_order": {"agree": 1, "disagree": 0}, "mean_difference": 0.075, "mean_absolute_difference_as_percent_of_the_mean_size": 4.0, "mean_absolute_difference_in_changes_between_members_as_percent_of_their_mean_size": 1.3}, "r²SCAN against HSE06": {"on_each_member's_sign": {"agree": 2, "disagree": 0}, "on_each_pair's_order": {"agree": 1, "disagree": 0}, "mean_difference": 0.135, "mean_absolute_difference_as_percent_of_the_mean_size": 7.2, "mean_absolute_difference_in_changes_between_members_as_percent_of_their_mean_size": 9.0}, "r²SCAN+rVV10 against HSE06": {"on_each_member's_sign": {"agree": 2, "disagree": 0}, "on_each_pair's_order": {"agree": 1, "disagree": 0}, "mean_difference": 0.13, "mean_absolute_difference_as_percent_of_the_mean_size": 6.9, "mean_absolute_difference_in_changes_between_members_as_percent_of_their_mean_size": 10.3}, "RPBE against HSE06": {"on_each_member's_sign": {"agree": 2, "disagree": 0}, "on_each_pair's_order": {"agree": 1, "disagree": 0}, "mean_difference": 0.105, "mean_absolute_difference_as_percent_of_the_mean_size": 5.6, "mean_absolute_difference_in_changes_between_members_as_percent_of_their_mean_size": 3.8}}}, {"quantity": "the top's height over the separated reactants, with the site neutral, any molecule in the gas and any carrier at the band edge of Si₀.₅Ge₀.₅, in eV", "methods_and_checks": ["Plane-wave PAW DFT, with waves that fade out about a cutoff of 510 eV and end at 561, the one k-point (¼, ¼, ¼) and 0.01 eV of Gaussian smearing. A learned potential proposed each route, and r²SCAN and HSE06 each relaxed its ends and its elastic band, unless a member's note says otherwise. The other hybrids are single points on HSE06's path, and the other functionals on r²SCAN's. Each member has its own lowest route, so the partner atoms can differ, as well as what the series changes. A route has a start and an end. Each is this route's own local minimum, with the reactants or the products side by side, and their lowest form can lie well under it. Against 10 measured activation energies of H₂'s reaction with dangling bonds and of the H's loss, with zero-point terms, HSE06 was 0.35 eV off on average (16% of their size). That missed our marks, but beat predicting no change between like cases. The others' mean misses were: HISS 0.36 eV (17%), r²SCAN 0.39 eV (18%). At the Si and Ge of a channel, its barriers counted from H₂ in the gas were on average 0.33 eV too low (21%), and its energies to free an H atom 0.48 eV too high (18%). Some of the measured barriers count from H₂ dissolved in the oxide, which could move that first error by 0.1 eV (6%) either way. Those are all in Si, SiGe, SiC or SiO₂, and no other material's, passivant's or step's energy was checked. On SiO₂ on strained Si₀.₅Ge₀.₅(001): The disorder of so small a cell leaves a built-in field of about 0.5 V/nm in the film, in HSE06, which shifts its levels with depth."], "members": [{"member": "one of the stack's own Si–O bonds, at Si104–O144, 0.6 Å into the Si₀.₅Ge₀.₅ from interface 1, strained Si₀.₅Ge₀.₅(001) under SiO₂", "note": "In r²SCAN another route's start, with the reactants placed otherwise, lies 0.16 eV under this one's, so the barrier from there is that much higher.", "HSE06": 2.56, "HISS": 2.7, "r²SCAN": 2.56, "r²SCAN+rVV10": 2.45, "RPBE": 2.77}, {"member": "one of the stack's own Si–O bonds, at Si131–O190, 0.8 Å into the amorphous SiO₂ from interface 1, strained Si₀.₅Ge₀.₅(001) under SiO₂", "HSE06": 3.02, "HISS": 3.16, "r²SCAN": 3.04, "r²SCAN+rVV10": 2.95, "RPBE": 3.18}], "agreement": {"margin": 0.05, "all methods": {"on_each_member's_sign": {"agree": 2, "disagree": 0}, "on_each_pair's_order": {"agree": 1, "disagree": 0}}, "HISS against HSE06": {"on_each_member's_sign": {"agree": 2, "disagree": 0}, "on_each_pair's_order": {"agree": 1, "disagree": 0}, "mean_difference": 0.14, "mean_absolute_difference_as_percent_of_the_mean_size": 5.0, "mean_absolute_difference_in_changes_between_members_as_percent_of_their_mean_size": 0.0}, "r²SCAN against HSE06": {"on_each_member's_sign": {"agree": 2, "disagree": 0}, "on_each_pair's_order": {"agree": 1, "disagree": 0}, "mean_difference": 0.01, "mean_absolute_difference_as_percent_of_the_mean_size": 0.4, "mean_absolute_difference_in_changes_between_members_as_percent_of_their_mean_size": 4.3}, "r²SCAN+rVV10 against HSE06": {"on_each_member's_sign": {"agree": 2, "disagree": 0}, "on_each_pair's_order": {"agree": 1, "disagree": 0}, "mean_difference": -0.09, "mean_absolute_difference_as_percent_of_the_mean_size": 3.2, "mean_absolute_difference_in_changes_between_members_as_percent_of_their_mean_size": 8.7}, "RPBE against HSE06": {"on_each_member's_sign": {"agree": 2, "disagree": 0}, "on_each_pair's_order": {"agree": 1, "disagree": 0}, "mean_difference": 0.185, "mean_absolute_difference_as_percent_of_the_mean_size": 6.6, "mean_absolute_difference_in_changes_between_members_as_percent_of_their_mean_size": 10.9}}}]}